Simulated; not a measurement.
{"material": "amorphous Be₀.₆Ta₀.₄O₁.₆ on 4H-SiC", "family": "amorphous insulators on GaN and silicon carbide", "design": {"channel": "4H-SiC", "host": "Be", "guest": "Ta", "share": 0.4, "nitrogen": 0}, "what": "one cell of amorphous Be₀.₆Ta₀.₄O₁.₆", "formula": "Be27Ta18O72", "method": "Quenched from the melt with the learned potential PET-MAD, which also gave the vibrations, and relaxed with its cell in r²SCAN (our DFT code). The gap with vibrations is from one snapshot, so its difference from the gap at rest is noisy. A gap is at Γ. It passes over one filled level for every 20 anions, and up to as many empty ones that are spread over fewer than ten atoms. The optical permittivity is from r²SCAN in VASP.", "check_against_measurements": {"summary": "Barriers for holes were compared with 18 photoemission values from three groups, mostly of simple oxides on GaN. A change of insulator within one group's values was 0.63 eV off, against 1.03 eV for predicting no change, but among the metal oxides alone it was hardly better than predicting no change. Barriers for electrons failed the same check (1.6 eV off, no better than no change), and oxynitrides, the interface's own dipole and the other properties are unchecked.", "properties": {"barrier for holes": {"bar": "missed, with an error in a change of 0.63 eV, where 0.5 was allowed and predicting no change gives 1.03", "least_change_taken_as_resolved": "0.65 eV"}}, "failed": {"barrier for electrons": "an error in a change of 1.63 eV, against a bar of 0.50 and 1.60 for predicting no change"}}, "known_limit": "Against 12 measured cases on GaN and SiC, ten of this method's conduction edges were within about 0.8 eV, as often high as low. MgO's was about 3 eV too low, and that of an oxide of Al and Ti 1.5 eV too high. So a change in the barrier for electrons between insulators was no better than predicting none.", "caveats": ["By our own rule, a cell is partly crystallised if its cations' strongest Bragg peak is over half a perfect crystal's. Glassy ones have 0.15 to 0.4 of it, and some lie between.", "The hybrid's gaps of these glasses can miss those of real films by about 2 eV either way. Silica's is 9.9 eV against a measured 8.9 (Afanas'ev and Stesmans, 2000), and MgO's barriers on GaN are 2.3 eV for holes and 0.1 for electrons, against a measured 1.2 and 2.8 (Supardan and colleagues, 2019)."], "quench_ps": 14.7, "partly_crystallised": false, "density_g_cm3": 5.441, "optical_permittivity_zz": 3.498, "gap_ev": {"r2scan": 4.127, "hse06": 5.258, "dielectric_dependent_pbe0": 6.379, "dielectric_dependent_pbe0_with_vibrations": 6.376}, "cations": {"Be": {"anions_around": 3.556, "median_bond_angstrom": 1.601}, "Ta": {"anions_around": 5.667, "median_bond_angstrom": 1.952}}, "largest_force_left_ev_angstrom": 0.015, "structure_from_learned_potential": {"lattice_angstrom": [[11.275, 0.0, 0.0], [0.0, 11.275, 0.0], [0.0, 0.0, 11.275]], "sites_fractional": [["O", 0.2097, 0.1965, 0.6565], ["Be", 0.2562, 0.4435, 0.6638], ["O", 0.3101, 0.3695, 0.7685], ["O", 0.762, 0.001, 0.6745], ["Be", 0.668, 0.6843, 0.7562], ["O", 0.0498, 0.6982, 0.4888], ["Ta", 0.0431, 0.8161, 0.2118], ["Ta", 0.7095, 0.6618, 0.1848], ["Ta", 0.9528, 0.0482, 0.3667], ["O", 0.233, 0.2621, 0.9783], ["O", 0.6539, 0.8392, 0.2258], ["Be", 0.4996, 0.0693, 0.4693], ["O", 0.6252, 0.0402, 0.1549], ["Ta", 0.7841, 0.9373, 0.1667], ["O", 0.9377, 0.6383, 0.6982], ["O", 0.3653, 0.7551, 0.7641], ["Be", 0.2012, 0.32, 0.8522], ["Be", 0.5127, 0.959, 0.9084], ["O", 0.5055, 0.3052, 0.5286], ["Ta", 0.3818, 0.6299, 0.1721], ["O", 0.2948, 0.4974, 0.1471], ["O", 0.8702, 0.1258, 0.495], ["O", 0.0619, 0.1459, 0.2874], ["O", 0.0532, 0.4545, 0.1438], ["O", 0.1842, 0.3531, 0.303], ["Ta", 0.8869, 0.3206, 0.8267], ["O", 0.5394, 0.2592, 0.2977], ["O", 0.3958, 0.9922, 0.9754], ["Ta", 0.3586, 0.558, 0.4617], ["O", 0.2793, 0.5833, 0.6334], ["O", 0.6076, 0.0257, 0.8407], ["Ta", 0.0575, 0.9359, 0.9233], ["O", 0.1927, 0.9018, 0.8511], ["O", 0.4778, 0.0022, 0.3498], ["O", 0.7947, 0.0432, 0.3035], ["O", 0.327, 0.1228, 0.1563], ["O", 0.0816, 0.2996, 0.484], ["Be", 0.0718, 0.2799, 0.3366], ["Ta", 0.0835, 0.5949, 0.6213], ["O", 0.7688, 0.2072, 0.8364], ["O", 0.4692, 0.6491, 0.5526], ["Ta", 0.324, 0.9976, 0.2593], ["Be", 0.1001, 0.6281, 0.3842], ["Be", 0.6993, 0.9407, 0.7849], ["O", 0.3396, 0.6706, 0.3333], ["Be", 0.4607, 0.7338, 0.853], ["Be", 0.5492, 0.9345, 0.2397], ["Ta", 0.2294, 0.0501, 0.566], ["O", 0.5676, 0.2314, 0.7117], ["O", 0.8239, 0.441, 0.7436], ["O", 0.3366, 0.7313, 0.0538], ["O", 0.5089, 0.2393, 0.0284], ["Be", 0.644, 0.1576, 0.8007], ["O", 0.5484, 0.6126, 0.1449], ["O", 0.7503, 0.2787, 0.1502], ["Be", 0.0296, 0.1114, 0.142], ["Be", 0.8164, 0.8155, 0.9266], ["O", 0.1738, 0.5311, 0.4469], ["O", 0.7358, 0.3139, 0.5306], ["O", 0.7319, 0.7172, 0.0199], ["O", 0.8107, 0.9384, 0.0038], ["Be", 0.8388, 0.5474, 0.6546], ["Be", 0.9827, 0.7683, 0.7363], ["O", 0.0877, 0.6676, 0.2586], ["Be", 0.0881, 0.2205, 0.9876], ["Be", 0.4085, 0.8547, 0.0428], ["O", 0.432, 0.8881, 0.1773], ["O", 0.0613, 0.0497, 0.5299], ["O", 0.0608, 0.293, 0.866], ["O", 0.9588, 0.8745, 0.6281], ["Ta", 0.9075, 0.3848, 0.1396], ["O", 0.804, 0.5271, 0.184], ["Ta", 0.6086, 0.2075, 0.1623], ["O", 0.8262, 0.7657, 0.4752], ["Be", 0.6239, 0.2364, 0.5694], ["Be", 0.1899, 0.384, 0.4397], ["O", 0.9896, 0.2357, 0.093], ["O", 0.9557, 0.2491, 0.6597], ["O", 0.2482, 0.9059, 0.6308], ["O", 0.1257, 0.7256, 0.7212], ["O", 0.5164, 0.8258, 0.9484], ["Be", 0.6294, 0.7419, 0.9287], ["O", 0.3856, 0.1645, 0.8179], ["Be", 0.3839, 0.67, 0.6632], ["Be", 0.6705, 0.9909, 0.5668], ["O", 0.3983, 0.1055, 0.5672], ["Be", 0.2376, 0.8178, 0.7445], ["O", 0.616, 0.8671, 0.5417], ["Be", 0.5011, 0.3427, 0.3987], ["O", 0.1148, 0.4317, 0.6719], ["O", 0.2548, 0.0526, 0.4017], ["O", 0.1933, 0.8972, 0.2324], ["O", 0.9176, 0.488, 0.5414], ["Be", 0.958, 0.8053, 0.4974], ["O", 0.5667, 0.649, 0.8373], ["O", 0.9906, 0.049, 0.7993], ["Ta", 0.3674, 0.1596, 0.9806], ["O", 0.9605, 0.9882, 0.183], ["O", 0.8711, 0.4, 0.9769], ["O", 0.9247, 0.3297, 0.3274], ["O", 0.7144, 0.8072, 0.8187], ["Ta", 0.401, 0.2547, 0.6617], ["O", 0.3043, 0.3848, 0.5392], ["O", 0.996, 0.8863, 0.3808], ["Be", 0.0951, 0.289, 0.6265], ["O", 0.6201, 0.1025, 0.5174], ["O", 0.658, 0.6449, 0.352], ["Be", 0.1802, 0.4333, 0.1943], ["O", 0.8623, 0.782, 0.2034], ["O", 0.9418, 0.8198, 0.8597], ["O", 0.7122, 0.6261, 0.6398], ["Ta", 0.677, 0.7192, 0.5006], ["O", 0.0652, 0.8198, 0.0501], ["Ta", 0.8922, 0.3282, 0.4992], ["Ta", 0.9286, 0.0402, 0.6486], ["O", 0.0987, 0.0732, 0.0185], ["O", 0.4544, 0.4665, 0.3695]]}, "structure_after_r2scan": {"lattice_angstrom": [[11.195, -0.087, 0.276], [-0.087, 11.202, 0.075], [0.276, 0.075, 11.331]], "sites_fractional": [["O", 0.2066, 0.1926, 0.6542], ["Be", 0.2532, 0.4417, 0.659], ["O", 0.3073, 0.3693, 0.7621], ["O", 0.7579, 0.0048, 0.6706], ["Be", 0.6706, 0.6845, 0.7629], ["O", 0.0568, 0.7025, 0.4922], ["Ta", 0.0435, 0.8136, 0.2123], ["Ta", 0.7125, 0.6635, 0.1877], ["Ta", 0.9559, 0.0476, 0.3678], ["O", 0.2307, 0.2713, 0.9802], ["O", 0.6538, 0.8406, 0.229], ["Be", 0.5012, 0.0662, 0.466], ["O", 0.6313, 0.0439, 0.1548], ["Ta", 0.7868, 0.9421, 0.1696], ["O", 0.9336, 0.6371, 0.7005], ["O", 0.3661, 0.751, 0.7657], ["Be", 0.1998, 0.321, 0.8519], ["Be", 0.5031, 0.9613, 0.9067], ["O", 0.5064, 0.3044, 0.5243], ["Ta", 0.3835, 0.6332, 0.1732], ["O", 0.3032, 0.4971, 0.1449], ["O", 0.8736, 0.1289, 0.4953], ["O", 0.0676, 0.147, 0.2832], ["O", 0.0596, 0.4527, 0.1378], ["O", 0.1878, 0.3562, 0.3004], ["Ta", 0.8857, 0.3184, 0.8272], ["O", 0.5278, 0.2562, 0.2924], ["O", 0.3848, 0.9919, 0.9774], ["Ta", 0.3622, 0.5585, 0.4611], ["O", 0.2785, 0.5833, 0.632], ["O", 0.6021, 0.0278, 0.8387], ["Ta", 0.0518, 0.9363, 0.924], ["O", 0.1873, 0.9042, 0.8442], ["O", 0.4776, 0.9989, 0.3497], ["O", 0.7967, 0.038, 0.31], ["O", 0.3298, 0.1273, 0.1582], ["O", 0.0823, 0.2971, 0.4829], ["Be", 0.0744, 0.2805, 0.3342], ["Ta", 0.0826, 0.5943, 0.6224], ["O", 0.7613, 0.2084, 0.8428], ["O", 0.4745, 0.6481, 0.5517], ["Ta", 0.3253, 0.9982, 0.2596], ["Be", 0.1062, 0.631, 0.387], ["Be", 0.6949, 0.9427, 0.783], ["O", 0.3405, 0.6732, 0.3354], ["Be", 0.4577, 0.7316, 0.8574], ["Be", 0.5495, 0.9336, 0.2402], ["Ta", 0.2295, 0.0457, 0.5659], ["O", 0.5659, 0.2305, 0.7074], ["O", 0.8216, 0.4384, 0.7471], ["O", 0.3324, 0.7325, 0.0572], ["O", 0.5081, 0.2358, 0.0188], ["Be", 0.638, 0.1615, 0.801], ["O", 0.5512, 0.6169, 0.1471], ["O", 0.7456, 0.2843, 0.1495], ["Be", 0.0343, 0.111, 0.1414], ["Be", 0.8161, 0.8181, 0.9315], ["O", 0.1755, 0.5314, 0.4475], ["O", 0.7353, 0.3162, 0.5301], ["O", 0.7314, 0.7274, 0.0215], ["O", 0.8299, 0.9447, 0.0069], ["Be", 0.836, 0.5457, 0.6566], ["Be", 0.982, 0.7657, 0.7395], ["O", 0.0888, 0.6651, 0.2612], ["Be", 0.0854, 0.2204, 0.986], ["Be", 0.4037, 0.8565, 0.0454], ["O", 0.4347, 0.8877, 0.1769], ["O", 0.0609, 0.0467, 0.5286], ["O", 0.0612, 0.2875, 0.8634], ["O", 0.9554, 0.8722, 0.6327], ["Ta", 0.9102, 0.3864, 0.1366], ["O", 0.8072, 0.5286, 0.1797], ["Ta", 0.6028, 0.2104, 0.1552], ["O", 0.8289, 0.7594, 0.4801], ["Be", 0.6228, 0.2352, 0.5654], ["Be", 0.1907, 0.3853, 0.4361], ["O", 0.985, 0.2319, 0.0934], ["O", 0.9523, 0.2462, 0.6614], ["O", 0.2507, 0.8982, 0.625], ["O", 0.1243, 0.7228, 0.7228], ["O", 0.5115, 0.8291, 0.9474], ["Be", 0.6271, 0.7462, 0.9338], ["O", 0.3786, 0.1628, 0.8167], ["Be", 0.3846, 0.6686, 0.6628], ["Be", 0.6708, 0.9919, 0.564], ["O", 0.3985, 0.102, 0.5665], ["Be", 0.2372, 0.8147, 0.744], ["O", 0.6182, 0.8653, 0.5446], ["Be", 0.4995, 0.342, 0.3945], ["O", 0.1114, 0.4287, 0.6704], ["O", 0.2561, 0.0548, 0.4023], ["O", 0.1933, 0.8992, 0.2328], ["O", 0.9199, 0.4886, 0.5428], ["Be", 0.9592, 0.8042, 0.5018], ["O", 0.5671, 0.6495, 0.8476], ["O", 0.9826, 0.047, 0.8007], ["Ta", 0.36, 0.1617, 0.981], ["O", 0.966, 0.9878, 0.1861], ["O", 0.8782, 0.4015, 0.9756], ["O", 0.9292, 0.331, 0.3265], ["O", 0.7165, 0.8116, 0.8207], ["Ta", 0.3996, 0.2521, 0.6596], ["O", 0.304, 0.386, 0.5342], ["O", 0.9957, 0.885, 0.382], ["Be", 0.0933, 0.2858, 0.6251], ["O", 0.6207, 0.102, 0.512], ["O", 0.6632, 0.6443, 0.3547], ["Be", 0.1847, 0.4328, 0.1892], ["O", 0.8618, 0.7823, 0.2057], ["O", 0.9437, 0.8126, 0.8648], ["O", 0.7093, 0.6236, 0.6454], ["Ta", 0.6753, 0.7156, 0.5051], ["O", 0.0685, 0.8194, 0.0511], ["Ta", 0.8938, 0.3285, 0.4977], ["Ta", 0.9277, 0.04, 0.6505], ["O", 0.1042, 0.0752, 0.0148], ["O", 0.4607, 0.4692, 0.3666]]}, "run_times": ["r²SCAN and HSE06 on the channel's crystal in our DFT code (8 atoms): 8 s on 16 vCPUs (Intel Xeon).", "melt, quench and vibrations of the glass with PET-MAD, 6 runs (117 atoms): 2,863 to 4,003 s each on 4 vCPUs (AMD EPYC).", "r²SCAN relaxation of the glass in our DFT code, 6 runs (117 atoms): 340 to 501 s each on 16 vCPUs (AMD EPYC, Intel Xeon).", "levels of the glass in our DFT code, once with HSE06 and twice with dielectric-dependent PBE0, 6 runs (117 atoms): 192 to 860 s each on 16 vCPUs (AMD EPYC, Intel Xeon).", "melt and quench of the insulator on the channel with PET-MAD, 10 runs (284 atoms): 579 to 1,883 s each on 16 vCPUs (AMD EPYC, Intel Xeon).", "r²SCAN relaxation of the stack in our DFT code, 10 runs (380 atoms): 166 to 688 s each on 16 vCPUs (Intel Xeon)."]}